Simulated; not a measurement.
{"series": "Selective deposition: a molecule's loss from a layer of nPrCOOH [butanoic acid] on each surface, by H₂O [water]", "what_changes": "the surface", "about": "These values are gathered from the members' own records, and the series may have further members that aren't given here. A pair of members is compared in the methods that have both. The methods disagree on it if two put it in opposite orders, each by more than any stated margin, and it's otherwise too close to tell if one is within that margin. Signs are counted likewise. A percentage is null where the mean size is within the margin. Agreement between methods doesn't show that they're right.", "quantities": [{"quantity": "the energy of the fastest reaction's top, from the reactants, in eV", "methods_and_checks": ["Each member is the first loss from one small, full layer, of a molecule from its better-held half (or of the nearest pairs, for a disulfide). A molecule's going back as it came is left out of the losses by heat. Which sorts were searched depends on what lies near those molecules, such as a proton of the face's, so a difference between members may be their packings' doing. A lower path, or another reaction altogether, may exist. Plane-wave PAW DFT on slabs in the DFT code. Learned potentials proposed the structures, r²SCAN+rVV10 converged them, and any other method is a single point on those. Energies have no zero-point terms. The fastest of the searched reactions is taken for each member, by transition-state theory at 250 °C and 10 Pa, so its sort can change along the series. No rate can exceed the gas's collisions with a site. A star marks what is bound to the surface, and an amorphous face is one small patch, whose sites may not be typical. A product can fall back until its by-product leaves, or until a further step uses it up, which is assumed to take a second. An H atom that splits off an arriving molecule on a metal is assumed not to return. This method's transition states missed our check against measurements: r²SCAN+rVV10 put 18 of 19, mostly of small molecules on silicon and metals, lower against the gas than experiments do, and was off by 0.38 eV on average (76% of their mean size, or 3.7 decades in a rate at 250 °C), and rev-vdW-DF2 by 0.30 eV (59%). A second check judged r²SCAN+rVV10's mean errors by pass marks that we fixed beforehand. Its measurements are mostly of small molecules, and its desorptions mostly of weakly bound ones, near 200 K. The 55 free-energy barriers to desorption from metals were 22% off, mostly too high, which passes, but is no better than guessing one value for all (rev-vdW-DF2 was 30% off, mostly too low, and misses). Without Au and Ag r²SCAN+rVV10's error is 32%, which would miss. The 31 on bare oxides and graphite were 18% off, which passes (rev-vdW-DF2 was 29% off, and misses). The 20 prefactors of desorption were 1.5 decades off, mostly too high, which only just passes, but is no better than guessing one value for all. The 16 free-energy barriers to a first reaction on metals were 26% off, mostly too low, which misses (rev-vdW-DF2 was 26% off, mostly too low, and misses). The 14 free-energy barriers to a layer's decomposition on metals were 51% off, mostly too high, which misses, and is no better than guessing one value for all (rev-vdW-DF2 was 50% off, and misses). The worst was four times too high, in a perfect layer that left its fragments no free site, and 3 more layers gave no value. The 10 chances that a precursor reacts at a collision were 4.2 decades off, too high in 8, which misses, and is no better than guessing one value for all (rev-vdW-DF2 was 4.0 decades off, too high in 8, and misses). About half of those references are our estimates from the dose that saturates a face, whereas the calculation is for its best site. The 12 chances that H₂ or CH₄ reacts at a collision with a metal were 1.6 decades off, too high in 12, which passes (rev-vdW-DF2 was 1.0 decades off, too high in 10, and passes). The 43 full layers' densities were 27% off, which misses. On metals the outcome was right for 42 of 43 molecules that react on heating, and 18 of 27 that leave whole, which misses. Another 5 of its slowest cases hadn't ended. No rate was checked for a precursor of Mo, Ru or Hf, on a native oxide, or for any precursor on a layer. These are calculated steps on ideal slabs, and no forecast of whether or where a film grows, even where the methods agree. A rule that we built on such steps called 22 of 50 published cases of selective deposition rightly (44%), where always saying “no selectivity” gets 25."], "members": [{"member": "amorphous SiO₂ with 4.1 OH per nm²", "note": "C₄H₇O₂* + H₂O → nPrCOOH + OH*. A stretch of its way has no located saddle, and a higher one may lie there. The layer is crowded, in that its weakest molecule gains 0.3 eV less than a lone one in r²SCAN+rVV10. Any one molecule's loss can relieve that, so a fast loss may only thin the layer.", "r²SCAN+rVV10": 0.35, "rev-vdW-DF2": 0.39, "optB88-vdW": 0.35, "HSE06-D3(BJ)": 0.49, "ωB97M-V": 0.41}, {"member": "amorphous Si₃N₄ with 4.3 NH₂ and 4.3 NH per nm²", "note": "C₄H₇O₂* + H₂O → nPrCOOH + OH*. Another proposed path, which might be lower, came to nothing in DFT. A stretch of its way has no located saddle, and a higher one may lie there. Its top has no imaginary vibration among the atoms that were moved, so it's very flat, or needs more of the face to move. Where a top has no imaginary vibration, its softest one is taken as the reaction's. The layer is crowded, in that its weakest molecule gains 0.3 eV less than a lone one in r²SCAN+rVV10. Any one molecule's loss can relieve that, so a fast loss may only thin the layer.", "r²SCAN+rVV10": 0.24, "rev-vdW-DF2": 0.26, "optB88-vdW": 0.27, "HSE06-D3(BJ)": 0.3, "ωB97M-V": 0.37}, {"member": "bare Cu(111)", "note": "C₄H₇O₂* + H₂O → nPrCOOH + OH*. A stretch of its way has no located saddle, and a higher one may lie there. In r²SCAN+rVV10 its products lie 0.49 eV above that top, which can matter more to its rate. Its cell is the wider one. The face has rearranged under the bound molecule, in that 1 of its Cu–O bonds parted. The binding includes that, and no barrier to it was searched for.", "r²SCAN+rVV10": 0.46, "rev-vdW-DF2": 0.51, "optB88-vdW": 0.49}, {"member": "bare Ru(0001)", "note": "C₄H₇O₂* + H₂O → nPrCOOH + OH*. Its saddle is very loose, or another motion's. In r²SCAN+rVV10 its products lie 1.48 eV above that top, which can matter more to its rate. Its cell is the wider one. The face has rearranged under the bound molecule, in that 1 of its Ru–O bonds parted. The binding includes that, and no barrier to it was searched for. ", "r²SCAN+rVV10": 0.18, "rev-vdW-DF2": 0.34, "optB88-vdW": 0.33}, {"member": "bare W(110)", "note": "C₄H₇O* + H₂O → C₄H₈O + OH*. In r²SCAN+rVV10 its products lie 0.88 eV above that top, which can matter more to its rate. Its cell is the wider one. The layer is crowded, in that its weakest molecule gains 1.5 eV less than a lone one in r²SCAN+rVV10. Any one molecule's loss can relieve that, so a fast loss may only thin the layer. ", "r²SCAN+rVV10": -0.07, "rev-vdW-DF2": 0.06, "optB88-vdW": 0.06}], "agreement": {"margin": 0.03, "all methods": {"on_each_member's_sign": {"agree": 4, "disagree": 1}, "on_each_pair's_order": {"agree": 8, "disagree": 1, "too_close_to_tell": 1}}, "rev-vdW-DF2 against r²SCAN+rVV10": {"on_each_member's_sign": {"agree": 4, "disagree": 1}, "on_each_pair's_order": {"agree": 9, "disagree": 1}, "mean_difference": 0.08, "mean_absolute_difference_as_percent_of_the_mean_size": 30.8, "mean_absolute_difference_in_changes_between_members_as_percent_of_their_mean_size": 30.1}, "optB88-vdW against r²SCAN+rVV10": {"on_each_member's_sign": {"agree": 4, "disagree": 1}, "on_each_pair's_order": {"agree": 8, "disagree": 1, "too_close_to_tell": 1}, "mean_difference": 0.068, "mean_absolute_difference_as_percent_of_the_mean_size": 26.2, "mean_absolute_difference_in_changes_between_members_as_percent_of_their_mean_size": 32.5}, "HSE06-D3(BJ) against r²SCAN+rVV10": {"on_each_member's_sign": {"agree": 2, "disagree": 0}, "on_each_pair's_order": {"agree": 1, "disagree": 0}, "mean_difference": 0.1, "mean_absolute_difference_as_percent_of_the_mean_size": 33.9, "mean_absolute_difference_in_changes_between_members_as_percent_of_their_mean_size": 72.7}, "ωB97M-V against r²SCAN+rVV10": {"on_each_member's_sign": {"agree": 2, "disagree": 0}, "on_each_pair's_order": {"agree": 1, "disagree": 0}, "mean_difference": 0.095, "mean_absolute_difference_as_percent_of_the_mean_size": 32.2, "mean_absolute_difference_in_changes_between_members_as_percent_of_their_mean_size": 63.6}}}, {"quantity": "the fastest reaction's barrier from the bound molecule, in eV", "methods_and_checks": ["Each member is the first loss from one small, full layer, of a molecule from its better-held half (or of the nearest pairs, for a disulfide). A molecule's going back as it came is left out of the losses by heat. Which sorts were searched depends on what lies near those molecules, such as a proton of the face's, so a difference between members may be their packings' doing. A lower path, or another reaction altogether, may exist. Plane-wave PAW DFT on slabs in the DFT code. Learned potentials proposed the structures, r²SCAN+rVV10 converged them, and any other method is a single point on those. Energies have no zero-point terms. The fastest of the searched reactions is taken for each member, by transition-state theory at 250 °C and 10 Pa, so its sort can change along the series. No rate can exceed the gas's collisions with a site. A star marks what is bound to the surface, and an amorphous face is one small patch, whose sites may not be typical. A product can fall back until its by-product leaves, or until a further step uses it up, which is assumed to take a second. An H atom that splits off an arriving molecule on a metal is assumed not to return. This method's transition states missed our check against measurements: r²SCAN+rVV10 put 18 of 19, mostly of small molecules on silicon and metals, lower against the gas than experiments do, and was off by 0.38 eV on average (76% of their mean size, or 3.7 decades in a rate at 250 °C), and rev-vdW-DF2 by 0.30 eV (59%). A second check judged r²SCAN+rVV10's mean errors by pass marks that we fixed beforehand. Its measurements are mostly of small molecules, and its desorptions mostly of weakly bound ones, near 200 K. The 55 free-energy barriers to desorption from metals were 22% off, mostly too high, which passes, but is no better than guessing one value for all (rev-vdW-DF2 was 30% off, mostly too low, and misses). Without Au and Ag r²SCAN+rVV10's error is 32%, which would miss. The 31 on bare oxides and graphite were 18% off, which passes (rev-vdW-DF2 was 29% off, and misses). The 20 prefactors of desorption were 1.5 decades off, mostly too high, which only just passes, but is no better than guessing one value for all. The 16 free-energy barriers to a first reaction on metals were 26% off, mostly too low, which misses (rev-vdW-DF2 was 26% off, mostly too low, and misses). The 14 free-energy barriers to a layer's decomposition on metals were 51% off, mostly too high, which misses, and is no better than guessing one value for all (rev-vdW-DF2 was 50% off, and misses). The worst was four times too high, in a perfect layer that left its fragments no free site, and 3 more layers gave no value. The 10 chances that a precursor reacts at a collision were 4.2 decades off, too high in 8, which misses, and is no better than guessing one value for all (rev-vdW-DF2 was 4.0 decades off, too high in 8, and misses). About half of those references are our estimates from the dose that saturates a face, whereas the calculation is for its best site. The 12 chances that H₂ or CH₄ reacts at a collision with a metal were 1.6 decades off, too high in 12, which passes (rev-vdW-DF2 was 1.0 decades off, too high in 10, and passes). The 43 full layers' densities were 27% off, which misses. On metals the outcome was right for 42 of 43 molecules that react on heating, and 18 of 27 that leave whole, which misses. Another 5 of its slowest cases hadn't ended. No rate was checked for a precursor of Mo, Ru or Hf, on a native oxide, or for any precursor on a layer. These are calculated steps on ideal slabs, and no forecast of whether or where a film grows, even where the methods agree. A rule that we built on such steps called 22 of 50 published cases of selective deposition rightly (44%), where always saying “no selectivity” gets 25."], "members": [{"member": "amorphous SiO₂ with 4.1 OH per nm²", "note": "C₄H₇O₂* + H₂O → nPrCOOH + OH*. A stretch of its way has no located saddle, and a higher one may lie there. The layer is crowded, in that its weakest molecule gains 0.3 eV less than a lone one in r²SCAN+rVV10. Any one molecule's loss can relieve that, so a fast loss may only thin the layer.", "r²SCAN+rVV10": 0.91, "rev-vdW-DF2": 0.85, "optB88-vdW": 0.85, "HSE06-D3(BJ)": 0.94, "ωB97M-V": 0.92}, {"member": "amorphous Si₃N₄ with 4.3 NH₂ and 4.3 NH per nm²", "note": "C₄H₇O₂* + H₂O → nPrCOOH + OH*. Another proposed path, which might be lower, came to nothing in DFT. A stretch of its way has no located saddle, and a higher one may lie there. Its top has no imaginary vibration among the atoms that were moved, so it's very flat, or needs more of the face to move. Where a top has no imaginary vibration, its softest one is taken as the reaction's. The layer is crowded, in that its weakest molecule gains 0.3 eV less than a lone one in r²SCAN+rVV10. Any one molecule's loss can relieve that, so a fast loss may only thin the layer.", "r²SCAN+rVV10": 0.93, "rev-vdW-DF2": 0.86, "optB88-vdW": 0.9, "HSE06-D3(BJ)": 0.95, "ωB97M-V": 1.0}, {"member": "bare Cu(111)", "note": "C₄H₇O₂* + H₂O → nPrCOOH + OH*. A stretch of its way has no located saddle, and a higher one may lie there. In r²SCAN+rVV10 its products lie 0.49 eV above that top, which can matter more to its rate. Its cell is the wider one. The face has rearranged under the bound molecule, in that 1 of its Cu–O bonds parted. The binding includes that, and no barrier to it was searched for.", "r²SCAN+rVV10": 1.29, "rev-vdW-DF2": 1.15, "optB88-vdW": 1.18}, {"member": "bare Ru(0001)", "note": "C₄H₇O₂* + H₂O → nPrCOOH + OH*. Its saddle is very loose, or another motion's. In r²SCAN+rVV10 its products lie 1.48 eV above that top, which can matter more to its rate. Its cell is the wider one. The face has rearranged under the bound molecule, in that 1 of its Ru–O bonds parted. The binding includes that, and no barrier to it was searched for. ", "r²SCAN+rVV10": 1.12, "rev-vdW-DF2": 1.13, "optB88-vdW": 1.12}, {"member": "bare W(110)", "note": "C₄H₇O* + H₂O → C₄H₈O + OH*. In r²SCAN+rVV10 its products lie 0.88 eV above that top, which can matter more to its rate. Its cell is the wider one. The layer is crowded, in that its weakest molecule gains 1.5 eV less than a lone one in r²SCAN+rVV10. Any one molecule's loss can relieve that, so a fast loss may only thin the layer. ", "r²SCAN+rVV10": 0.47, "rev-vdW-DF2": 0.44, "optB88-vdW": 0.51}], "agreement": {"margin": 0.03, "all methods": {"on_each_member's_sign": {"agree": 5, "disagree": 0}, "on_each_pair's_order": {"agree": 8, "disagree": 0, "too_close_to_tell": 2}}, "rev-vdW-DF2 against r²SCAN+rVV10": {"on_each_member's_sign": {"agree": 5, "disagree": 0}, "on_each_pair's_order": {"agree": 8, "disagree": 0, "too_close_to_tell": 2}, "mean_difference": -0.058, "mean_absolute_difference_as_percent_of_the_mean_size": 6.6, "mean_absolute_difference_in_changes_between_members_as_percent_of_their_mean_size": 18.4}, "optB88-vdW against r²SCAN+rVV10": {"on_each_member's_sign": {"agree": 5, "disagree": 0}, "on_each_pair's_order": {"agree": 9, "disagree": 0, "too_close_to_tell": 1}, "mean_difference": -0.032, "mean_absolute_difference_as_percent_of_the_mean_size": 5.1, "mean_absolute_difference_in_changes_between_members_as_percent_of_their_mean_size": 19.5}, "HSE06-D3(BJ) against r²SCAN+rVV10": {"on_each_member's_sign": {"agree": 2, "disagree": 0}, "on_each_pair's_order": {"agree": 0, "disagree": 0, "too_close_to_tell": 1}, "mean_difference": 0.025, "mean_absolute_difference_as_percent_of_the_mean_size": 2.7, "mean_absolute_difference_in_changes_between_members_as_percent_of_their_mean_size": null}, "ωB97M-V against r²SCAN+rVV10": {"on_each_member's_sign": {"agree": 2, "disagree": 0}, "on_each_pair's_order": {"agree": 0, "disagree": 0, "too_close_to_tell": 1}, "mean_difference": 0.04, "mean_absolute_difference_as_percent_of_the_mean_size": 4.3, "mean_absolute_difference_in_changes_between_members_as_percent_of_their_mean_size": null}}}, {"quantity": "the fastest reaction's effective free-energy barrier G at 250 °C and 10 Pa, in eV, such that its rate for a site is (kT/h) exp(−G/kT)", "methods_and_checks": ["Each member is the first loss from one small, full layer, of a molecule from its better-held half (or of the nearest pairs, for a disulfide). A molecule's going back as it came is left out of the losses by heat. Which sorts were searched depends on what lies near those molecules, such as a proton of the face's, so a difference between members may be their packings' doing. A lower path, or another reaction altogether, may exist. Plane-wave PAW DFT on slabs in the DFT code. Learned potentials proposed the structures, r²SCAN+rVV10 converged them, and any other method is a single point on those. Energies have no zero-point terms. The fastest of the searched reactions is taken for each member, by transition-state theory at 250 °C and 10 Pa, so its sort can change along the series. No rate can exceed the gas's collisions with a site. A star marks what is bound to the surface, and an amorphous face is one small patch, whose sites may not be typical. A product can fall back until its by-product leaves, or until a further step uses it up, which is assumed to take a second. An H atom that splits off an arriving molecule on a metal is assumed not to return. This method's transition states missed our check against measurements: r²SCAN+rVV10 put 18 of 19, mostly of small molecules on silicon and metals, lower against the gas than experiments do, and was off by 0.38 eV on average (76% of their mean size, or 3.7 decades in a rate at 250 °C), and rev-vdW-DF2 by 0.30 eV (59%). A second check judged r²SCAN+rVV10's mean errors by pass marks that we fixed beforehand. Its measurements are mostly of small molecules, and its desorptions mostly of weakly bound ones, near 200 K. The 55 free-energy barriers to desorption from metals were 22% off, mostly too high, which passes, but is no better than guessing one value for all (rev-vdW-DF2 was 30% off, mostly too low, and misses). Without Au and Ag r²SCAN+rVV10's error is 32%, which would miss. The 31 on bare oxides and graphite were 18% off, which passes (rev-vdW-DF2 was 29% off, and misses). The 20 prefactors of desorption were 1.5 decades off, mostly too high, which only just passes, but is no better than guessing one value for all. The 16 free-energy barriers to a first reaction on metals were 26% off, mostly too low, which misses (rev-vdW-DF2 was 26% off, mostly too low, and misses). The 14 free-energy barriers to a layer's decomposition on metals were 51% off, mostly too high, which misses, and is no better than guessing one value for all (rev-vdW-DF2 was 50% off, and misses). The worst was four times too high, in a perfect layer that left its fragments no free site, and 3 more layers gave no value. The 10 chances that a precursor reacts at a collision were 4.2 decades off, too high in 8, which misses, and is no better than guessing one value for all (rev-vdW-DF2 was 4.0 decades off, too high in 8, and misses). About half of those references are our estimates from the dose that saturates a face, whereas the calculation is for its best site. The 12 chances that H₂ or CH₄ reacts at a collision with a metal were 1.6 decades off, too high in 12, which passes (rev-vdW-DF2 was 1.0 decades off, too high in 10, and passes). The 43 full layers' densities were 27% off, which misses. On metals the outcome was right for 42 of 43 molecules that react on heating, and 18 of 27 that leave whole, which misses. Another 5 of its slowest cases hadn't ended. No rate was checked for a precursor of Mo, Ru or Hf, on a native oxide, or for any precursor on a layer. These are calculated steps on ideal slabs, and no forecast of whether or where a film grows, even where the methods agree. A rule that we built on such steps called 22 of 50 published cases of selective deposition rightly (44%), where always saying “no selectivity” gets 25."], "members": [{"member": "amorphous SiO₂ with 4.1 OH per nm²", "note": "C₄H₇O₂* + H₂O → nPrCOOH + OH*. A stretch of its way has no located saddle, and a higher one may lie there. In r²SCAN+rVV10 that rate is 10^-3.8 s⁻¹. The layer is crowded, in that its weakest molecule gains 0.3 eV less than a lone one in r²SCAN+rVV10. Any one molecule's loss can relieve that, so a fast loss may only thin the layer.", "r²SCAN+rVV10": 1.75, "rev-vdW-DF2": 1.79, "optB88-vdW": 1.75, "HSE06-D3(BJ)": 1.89, "ωB97M-V": 1.82}, {"member": "amorphous Si₃N₄ with 4.3 NH₂ and 4.3 NH per nm²", "note": "C₄H₇O₂* + H₂O → nPrCOOH + OH*. Another proposed path, which might be lower, came to nothing in DFT. A stretch of its way has no located saddle, and a higher one may lie there. Its top has no imaginary vibration among the atoms that were moved, so it's very flat, or needs more of the face to move. Where a top has no imaginary vibration, its softest one is taken as the reaction's. In r²SCAN+rVV10 that rate is 10^-2.7 s⁻¹. The layer is crowded, in that its weakest molecule gains 0.3 eV less than a lone one in r²SCAN+rVV10. Any one molecule's loss can relieve that, so a fast loss may only thin the layer.", "r²SCAN+rVV10": 1.64, "rev-vdW-DF2": 1.66, "optB88-vdW": 1.67, "HSE06-D3(BJ)": 1.7, "ωB97M-V": 1.77}, {"member": "bare Cu(111)", "note": "C₄H₇O₂* + H₂O → nPrCOOH + OH*. A stretch of its way has no located saddle, and a higher one may lie there. In r²SCAN+rVV10 its products lie 0.49 eV above that top, which can matter more to its rate. In r²SCAN+rVV10 that rate is 10^-3.0 s⁻¹. Its cell is the wider one. The face has rearranged under the bound molecule, in that 1 of its Cu–O bonds parted. The binding includes that, and no barrier to it was searched for.", "r²SCAN+rVV10": 1.67, "rev-vdW-DF2": 1.72, "optB88-vdW": 1.7}, {"member": "bare Ru(0001)", "note": "C₄H₇O₂* + H₂O → nPrCOOH + OH*. Its saddle is very loose, or another motion's. In r²SCAN+rVV10 its products lie 1.48 eV above that top, which can matter more to its rate. In r²SCAN+rVV10 that rate is 10^-8.2 s⁻¹. Its cell is the wider one. The face has rearranged under the bound molecule, in that 1 of its Ru–O bonds parted. The binding includes that, and no barrier to it was searched for. ", "r²SCAN+rVV10": 2.21, "rev-vdW-DF2": 1.85, "optB88-vdW": 2.07}, {"member": "bare W(110)", "note": "C₄H₇O* + H₂O → C₄H₈O + OH*. In r²SCAN+rVV10 its products lie 0.88 eV above that top, which can matter more to its rate. In r²SCAN+rVV10 that rate is 10^-2.0 s⁻¹. Its cell is the wider one. The layer is crowded, in that its weakest molecule gains 1.5 eV less than a lone one in r²SCAN+rVV10. Any one molecule's loss can relieve that, so a fast loss may only thin the layer. ", "r²SCAN+rVV10": 1.56, "rev-vdW-DF2": 1.52, "optB88-vdW": 1.54}], "agreement": {"margin": 0.05, "all methods": {"on_each_member's_sign": {"agree": 5, "disagree": 0}, "on_each_pair's_order": {"agree": 7, "disagree": 0, "too_close_to_tell": 3}}, "rev-vdW-DF2 against r²SCAN+rVV10": {"on_each_member's_sign": {"agree": 5, "disagree": 0}, "on_each_pair's_order": {"agree": 9, "disagree": 0, "too_close_to_tell": 1}, "mean_difference": -0.058, "mean_absolute_difference_as_percent_of_the_mean_size": 5.8, "mean_absolute_difference_in_changes_between_members_as_percent_of_their_mean_size": 63.8}, "optB88-vdW against r²SCAN+rVV10": {"on_each_member's_sign": {"agree": 5, "disagree": 0}, "on_each_pair's_order": {"agree": 8, "disagree": 0, "too_close_to_tell": 2}, "mean_difference": -0.02, "mean_absolute_difference_as_percent_of_the_mean_size": 2.5, "mean_absolute_difference_in_changes_between_members_as_percent_of_their_mean_size": 27.7}, "HSE06-D3(BJ) against r²SCAN+rVV10": {"on_each_member's_sign": {"agree": 2, "disagree": 0}, "on_each_pair's_order": {"agree": 1, "disagree": 0}, "mean_difference": 0.1, "mean_absolute_difference_as_percent_of_the_mean_size": 5.9, "mean_absolute_difference_in_changes_between_members_as_percent_of_their_mean_size": 72.7}, "ωB97M-V against r²SCAN+rVV10": {"on_each_member's_sign": {"agree": 2, "disagree": 0}, "on_each_pair's_order": {"agree": 0, "disagree": 0, "too_close_to_tell": 1}, "mean_difference": 0.1, "mean_absolute_difference_as_percent_of_the_mean_size": 5.9, "mean_absolute_difference_in_changes_between_members_as_percent_of_their_mean_size": 54.5}}}]}